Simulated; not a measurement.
{"formula": "Rb2IrBr2F4", "space_group": "I4/mmm", "property": "Mössbauer parameters", "of": {"nucleus": "193Ir"}, "method": {"name": "r²SCAN", "program": "dft", "known_error": "These runs use the DFT code's usual PAW data, as the ground state did."}, "notes": ["The hyperfine field rests on the calculated magnetic order, leaves out its orbital and dipolar parts, which can be as large, and isn't given as a value. It has hardly been tested at this nucleus, and may be several times off.", "Spin–orbit coupling is left out, which can move the gradients at and beside Ir. In our tests it moved some heavy elements' by next to nothing, and Bi's in Bi₂Se₃ by over half.", "The gradients are those of the magnetic state, whose order, uneven filling of the orbitals or slight distortion can give a site a gradient or an asymmetry that the structure's symmetry forbids.", "The gradient at Ir depends on how its open d shell is filled, which spin–orbit coupling, left out here, can change. In our tests on four salts of Fe with nearly degenerate d orbitals, the splittings were mostly 1.6 to 3 times too large.", "The remaining notes are on the crystal's structure and ground state.", "The magnetic orders were compared without spin–orbit coupling, which is strong on Ir, and can change which is lowest.", "r²SCAN can choose the wrong magnetic order, or give one to a crystal that really has none."], "caution": "The crystal's structure or ground state is in some doubt; see the notes after the results.", "values": {"sites": {"Ir": {"isomer_shift_mm_per_s": -1.19, "quadrupole_splitting_mm_per_s": -6.36, "Vzz_1e21_V_per_m2": -41.2, "asymmetry": 0, "Vzz_axis": "along c", "contact_hyperfine_field_T": null}}}, "structure": {"cell": {"a": 6.899, "c": 8.601}, "sites": [["Rb", "4d", 0, 0.5, 0.25], ["Ir", "2a", 0, 0, 0], ["Br", "4e", 0, 0, 0.2888], ["F", "8h", 0.1985, 0.1985, 0]], "relaxed_in": "r²SCAN", "starting_structure": "a calculated one from the Alexandria database"}, "ground_state": {"method": "r²SCAN", "program": "dft", "energy_above_hull_meV_per_atom": 30, "magnetic_order": "ferromagnetic", "kind_of_order_is_decided_in_this_method": false}, "notes_on_the_results": {"notes": ["The parameters are for atoms at rest. Velocities are for the γ ray of 73 keV. The splitting has the sign of eQVzz, for the ground level's tabulated quadrupole moment Q of +751 mb (Stone, IAEA, INDC(NDS)-0833, 2021).", "At Ir the calculation gives a contact hyperfine field of −53.1 T, counted as positive along the crystal's net spin moment.", "By Löwdin's projections in the DFT code, Ir's d orbitals hold 6.97 electrons, and dxy + dx²−y² − (dxz + dyz)/2 − dz² is −0.91, with z along the axis of Vzz. These counts move charge from anions to cations, so they compare only between sites with like neighbours, and to about 0.03 electron. A positive imbalance makes Vzz more positive, but uneven p orbitals, which aren't counted, often outweigh it.", "The isomer shift is against Ir metal, from the density at the nucleus by a straight line that is fitted to the measured shifts of 7 sites. So few sites make the known error itself unsure, and five of them are complex ions, which we calculated in salts of our own choice.", "The remaining notes are on the crystal's structure and ground state.", "The magnetic order is undecided, since the lowest states are too close to rank with confidence.", "The gap depends on the order: in r²SCAN and on the same k-points, another state, with opposed spins and no net moment, has a gap that is 0.06 eV wider.", "Without a U, the gap in r²SCAN of a compound with moments on an open d shell can be several times too narrow.", "We don't give the band gap with spin–orbit coupling, which is in doubt."]}, "run_times": {"this_property": ["r²SCAN single point with electric field gradients (9 atoms, 192 k-points, spin-polarised): 3.4 min on 4 vCPUs (Intel Xeon).", "r²SCAN single point (9 atoms, 192 k-points, spin-polarised): 39 s on 4 vCPUs (Intel Xeon).", "Together these used 16 vCPU-minutes."]}}